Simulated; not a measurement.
{"formula": "FeRh2Ir", "space_group": "I-4m2", "property": "plasma frequency and Fermi velocity", "method": {"name": "r²SCAN", "program": "The DFT code and BoltzTraP2 26.3.1", "known_error": "In our tests on 28 metals, its plasma frequencies missed the measured ones by 13% in the median and were mostly too high, most of all in the magnets Fe and FeSn, at 1.7 and 2.6 times the measured."}, "notes": ["BoltzTraP2 interpolated the bands from 5459 irreducible k-points. The sums over the Fermi surface are at 300 K, without spin–orbit coupling, averaged over magnetic domains. The plasma frequency is Drude's, unscreened. All electrons are taken to have one mean free path λ, which isn't calculated. Correlations that make electrons heavier are left out.", "These are the figures of the magnetic order that is given, and can change much with that order.", "The remaining notes are on the crystal's structure and ground state.", "r²SCAN puts the magnetic metals Cr, Fe and Co too low in energy beside many of their compounds, so one that has been made can seem unstable, most of all where that element is among its competing phases.", "r²SCAN can give a metal moments that are too large, or that the real one lacks, and can choose the wrong order."], "caution": "The crystal's structure or ground state is in some doubt; see the notes after the results.", "structure": {"cell": {"a": 3.799, "c": 7.507}, "sites": [["Fe", "2a", 0, 0, 0], ["Rh", "2b", 0, 0, 0.5], ["Rh", "2c", 0, 0.5, 0.25], ["Ir", "2d", 0, 0.5, 0.75]], "relaxed_in": "r²SCAN", "starting_structure": "a calculated one from the Alexandria database"}, "values": {"plasma_frequency_eV": 2.71, "rms_fermi_velocity_1e5_m_per_s": 2.33, "resistivity_times_mean_free_path_1e-16_ohm_m2": 17.1, "lowest_plasma_frequency_eV": 2.65, "highest_plasma_frequency_eV": 2.74, "resistivity_times_mean_free_path_along_best_axis_1e-16_ohm_m2": 17.1, "resistivity_times_mean_free_path_along_worst_axis_1e-16_ohm_m2": 17.1}, "ground_state": {"method": "r²SCAN", "program": "dft", "energy_above_hull_meV_per_atom": 35, "magnetic_order": "antiferromagnetic"}, "notes_on_the_results": {"notes": ["The plasma frequency is 2.74 eV in the ab plane and 2.65 along c, with a root mean square of 2.71. On their own k-mesh, these sums have 0.70 states per eV and atom at the Fermi level.", "The remaining notes are on the crystal's structure and ground state.", "A non-collinear magnetic order, of which none was calculated, is likely to be lower."]}, "run_times": {"this_property": ["r²SCAN single point with band energies, 31 runs (16 atoms, 432 k-points, spin-polarised): from 59 s (bands at 254 k-points) to 4.1 min (bands at 342 k-points) on 16 vCPUs, summing to 51 min.", "BoltzTraP2, band interpolation and Boltzmann transport, 4 runs (16 atoms, 30 bands): from 6 s (111 irreducible k-points) to 31 s (1,985 irreducible k-points) on 4 vCPUs (Intel Xeon), summing to 51 s.", "BoltzTraP2, band interpolation and Boltzmann transport (16 atoms, 30 bands, 5,459 irreducible k-points): 1.8 min on 32 vCPUs (AMD EPYC).", "Together these used 15 vCPU-hours."]}}